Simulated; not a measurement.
{"fragment": "P", "formula": "P", "face": "Al₃Ti(110)", "about": "Part of a survey of atoms and small clusters of C, B, Si and P, some with N or O, which a precursor or co-reactant might leave in the thermal atomic layer deposition of Al3Ti on itself. The slab was cut from the crystal at rev-vdW-DF2's lattice (a = 3.833, c = 8.610 Å), and is 8.1 Å thick, with its lowest 57% of atoms held and Al outermost. In rev-vdW-DF2 it had the lowest surface energy of 23 endings of 9 low-index faces that aren't polar, each in its smallest cell, at chemical potentials midway between those of the film's equilibria with its two neighbouring solids. In rev-vdW-DF2's tests of this slab with Cl, CO and an adatom, a finer k-mesh than the energies' moved an energy of adsorption by up to 0.03 eV (1.9%), a wider cell (where the site was the same) by 0.007 eV (0.5%), and more held layers by 0.07 eV (4.5%), where the percentages are of those energies' mean size.", "method": "Plane-wave PAW DFT. rev-vdW-DF2 made the structures and vibrations, from starts that learned potentials proposed, and r²SCAN+rVV10, optB88-vdW and RPBE are single points on those structures. optB88-vdW is close kin to rev-vdW-DF2, so their agreement shows little, and RPBE has no dispersion, so it binds large fragments too weakly. A star marks what is adsorbed. Each fragment is alone in its cell on a clean face, where a film that grows is crowded and rough. Energies are electronic, with no zero-point energy unless they say so. The slab is Al66Ti18, with its lowest 48 atoms held, in a cell of 1.40 nm² by 22.5 Å, with a dipole correction. Its k-mesh is 2×2 shifted for structures and 3×3 shifted for energies, which are extrapolated from a Gaussian smearing of 0.2 eV. Each energy had a search for lower electronic states. rev-vdW-DF2's also tested for a magnet, and the other methods have spin only where it found one. Free molecules and solids were relaxed in rev-vdW-DF2 too, in cells and meshes of their own, and each method has one cutoff for them and the slab. Atoms count as bonded within 1.22 times the sum of their covalent radii plus 0.1 Å, and hollows of different stacking aren't told apart. Wavenumbers are with the slab held still, so by the reduced mass the stretch of a bond to one of its atoms is too low, by up to about half where that atom is much the lighter.", "search": "The learned potential PET-MAD relaxed 32 starts, which were made by docking it at random sites. Another learned potential relaxed 48 more starts. DFT relaxed 3 of the proposed structures.", "known_errors": ["Against 9 binding energies of H, O and small molecules on Ru, Rh and Ir, derived from measurements, the mean absolute error was 0.33 eV (29% of the mean size) in rev-vdW-DF2, 0.49 (43%) in r²SCAN+rVV10, 0.33 (29%) in optB88-vdW and 0.29 (25%) in RPBE. In rev-vdW-DF2, all of them were too strong. RPBE's error is mostly that of NH₃ and two alkanes, which it binds too weakly or not at all. In rev-vdW-DF2, 7 differences between them of over 0.2 eV (0.61 on average) were 25% off, and 100% had the right sign. So rev-vdW-DF2 missed our pass mark (0.2 eV and 25%, with differences under 50% off and 85% right in sign). Trends between faces are barely tested. No measured case had a halogen, a precursor or a large ligand, or was on Mo or a compound.", "No measured case had B, Si, P, a bare cluster or a C–C scission, and the error in an energy of formation grows with each atom.", "A random 75 early fragments were searched again, about three times as hard and from another seed. In rev-vdW-DF2 that found a state over 0.1 eV lower (3% of a mean formation energy) in 6 of them, by at most 0.8 eV. The larger ones among them had had about 50 to 65 starts on PET-MAD, where later ones have 112."], "formation_energy_eV": {"reaction": "PH3(g) → P* + 1.5 H2(g)", "rev-vdW-DF2": -0.99, "r²SCAN+rVV10": -0.92, "optB88-vdW": -1.01, "RPBE": -0.62, "range": "0.39 eV, 44% of their mean size (0.09 eV without RPBE)", "signs": "agree"}, "in_rev-vdW-DF2": {"bonded": "P to 2 Al and 1 Ti", "bonds_to_the_slab_Å": {"P1–Al(s)": [2.33, 2.33], "P1–Ti(s)": [2.48]}, "bader_charge_e": -1.64, "work_function_eV": {"clean": 4.3, "with_it": 4.45}, "d_band_centre_of_the_bonded_atoms_when_clean_eV": 1.23, "largest_move_of_a_slab_atom_Å": 0.29, "wavenumbers_cm-1": "182 228 301", "poses_and_their_eV_above_it_on_the_structures_mesh": [["P to 2 Al and 1 Ti", 0.0], ["P to 3 Al and 1 Ti", 0.06]], "structure_Å": "P1 0.00 0.00 1.16; Ti(s) 0.00 -0.86 -1.17; Al(s) 1.48 1.48 0.15; Al(s) -1.49 1.47 0.14"}, "run_times": ["a search for a fragment's poses with the learned potential PET-MAD (85 atoms): 50 s on 16 vCPUs (AMD EPYC).", "relaxations with a learned potential, and not DFT (85 atoms): 3 s on one shared H100.", "rev-vdW-DF2 relaxation of a slab, 4 runs (84 to 85 atoms): 22 to 59 s each on 16 vCPUs (AMD EPYC, Intel Xeon).", "rev-vdW-DF2 single point on a slab, with a search for lower electronic states, 4 runs (84 to 85 atoms): 23 to 285 s each on 16 vCPUs (AMD EPYC).", "r²SCAN+rVV10 single point on a slab, with a search for lower electronic states, 2 runs (84 to 85 atoms): 110 to 125 s each on 16 vCPUs (AMD EPYC, Intel Xeon).", "optB88-vdW single point on a slab, with a search for lower electronic states, 2 runs (84 to 85 atoms): 42 to 43 s each on 16 vCPUs (AMD EPYC).", "RPBE single point on a slab, with a search for lower electronic states, 2 runs (84 to 85 atoms): 31 to 61 s each on 16 vCPUs (AMD EPYC, Intel Xeon).", "rev-vdW-DF2 force constants of an adsorbate by finite differences in the DFT code (85 atoms): 84 s on 16 vCPUs (AMD EPYC)."]}